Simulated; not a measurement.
{"formula": "Ba6Al4(B6O13)(B6O14)(BO3)2", "space_group": "P-1", "property": "the band gap in LAK, TASK, mTASK or HLE17, semilocal stand-ins for a hybrid", "method": {"name": "a meta-GGA made for gaps, starting from the crystal as relaxed in r²SCAN", "program": "VASP 6.6.1", "settings": {"functional": "mTASK"}, "run_in": "mTASK", "in_general": "Each meta-GGA is self-consistent on the ground state's structure and magnetic order, without spin–orbit coupling. Against measured gaps, our mean signed errors for s–p semiconductors and for insulators over 4.5 eV were: TASK +0.1 and −0.5 eV, mTASK +0.4 and +0.5, LAK −0.2 and −2.4, HLE17 −0.3 and −1.7, and r²SCAN −0.6 and −2.5. All were low for oxides with empty d shells, and TASK averaged −0.7 in oxides and fluorides. VASP gives the levels, and our own scripts find the band edges. Any check in GPAW calls Libxc through a wrapper of our own for LAK and HLE17, and makes some of its PAW files afresh."}, "values": {"band_gap_in_mTASK_in_eV": 8.1, "excess_of_the_least_direct_gap_over_the_band_gap_in_mTASK_in_eV": 0}, "structure": {"cell": {"a": 7.025, "b": 13.926, "c": 14.756, "alpha": 86.63, "beta": 89.01, "gamma": 83.52}, "sites": [["Ba", "2i", 0.0434, 0.1458, 0.243], ["Ba", "2i", 0.0521, 0.6397, 0.242], ["Ba", "2i", 0.2097, 0.9046, 0.4536], ["Ba", "2i", 0.2162, 0.4083, 0.4529], ["Ba", "2i", 0.4271, 0.8863, 0.1751], ["Ba", "2i", 0.438, 0.3908, 0.1716], ["Al", "2i", 0.0503, 0.5923, 0.9662], ["Al", "2i", 0.0616, 0.1788, 0.9576], ["Al", "2i", 0.281, 0.6422, 0.627], ["Al", "2i", 0.288, 0.1408, 0.6279], ["B", "2i", -0.0019, 0.6094, 0.7705], ["B", "2i", 0.0096, 0.1152, 0.7738], ["B", "2i", 0.1562, 0.6714, 0.4452], ["B", "2i", 0.16, 0.1696, 0.447], ["B", "2i", 0.2302, 0.3666, 0.9333], ["B", "2i", 0.2541, 0.862, 0.9246], ["B", "2i", 0.4139, 0.4459, 0.6482], ["B", "2i", 0.4189, 0.1178, 0.0348], ["B", "2i", 0.4252, 0.6256, 0.0351], ["B", "2i", 0.4273, 0.9446, 0.6485], ["B", "2i", 0.4288, 0.7238, 0.3392], ["B", "2i", 0.429, 0.227, 0.339], ["B", "2i", 0.4746, 0.373, 0.8033], ["B", "2i", 0.4972, 0.1267, 0.1995], ["O", "2i", 0.0463, 0.3658, 0.1408], ["O", "2i", 0.0475, 0.8447, 0.143], ["O", "2i", 0.07, 0.8566, 0.947], ["O", "2i", 0.0699, 0.5941, 0.4249], ["O", "2i", 0.0786, 0.0921, 0.4226], ["O", "2i", 0.0797, 0.303, 0.9643], ["O", "2i", 0.0938, 0.9489, 0.2615], ["O", "2i", 0.1087, 0.4495, 0.2709], ["O", "2i", 0.117, 0.4607, 0.9501], ["O", "2i", 0.1441, 0.655, 0.7269], ["O", "2i", 0.1655, 0.1519, 0.7315], ["O", "2i", 0.1634, 0.1963, 0.5356], ["O", "2i", 0.1719, 0.7016, 0.5319], ["O", "2i", 0.227, 0.729, 0.3738], ["O", "2i", 0.2337, 0.2309, 0.3798], ["O", "2i", 0.2873, 0.6253, 0.9725], ["O", "2i", 0.2947, 0.1172, 0.9662], ["O", "2i", 0.2919, 0.3504, 0.8413], ["O", "2i", 0.3101, 0.8588, 0.8356], ["O", "2i", 0.3425, 0.5225, 0.593], ["O", "2i", 0.3514, 0.0209, 0.5947], ["O", "2i", 0.3724, 0.1033, 0.1245], ["O", "2i", 0.3953, 0.5989, 0.1253], ["O", "2i", 0.3912, 0.8717, 0.9898], ["O", "2i", 0.3981, 0.3504, 0.9942], ["O", "2i", 0.4062, 0.2103, 0.2412], ["O", "2i", 0.4203, 0.707, 0.2416], ["O", "2i", 0.4436, 0.8539, 0.6162], ["O", "2i", 0.4511, 0.3569, 0.6123], ["O", "2i", 0.4465, 0.4587, 0.7379], ["O", "2i", 0.4863, 0.9581, 0.7353], ["O", "2i", 0.495, 0.8162, 0.3526], ["O", "2i", 0.4997, 0.6816, 0.6516]], "relaxed_in": "r²SCAN", "starting_structure": "a measured one from the Crystallography Open Database"}, "notes_on_the_results": {"notes": ["Band gap in mTASK, by VASP, on the structure that r²SCAN gave: 8.10 eV, direct, at Γ.", "Band gap in r²SCAN itself, by our DFT code in the ground state: 5.14 eV, direct, at Γ."]}, "run_times": {"this_calculation": ["VASP, mTASK ground state and band-edge search (114 atoms, 8 k-points): 91 min on 60 vCPUs (AMD EPYC)."]}}